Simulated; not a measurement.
{"material": "amorphous SiO₂/largely crystalline HfO₂ with an oxide layer of 75% Y and 25% Nb", "family": "dipole layers between amorphous silica and largely crystalline hafnia", "design": {"dopant": "Nb", "codopant": "Y", "share": 75}, "added_cations_1e14_per_cm2": {"Nb": 1.81, "Y": 5.44}, "method": "Learned potentials made this structure. NEP89 quenched the two films, and PET-MAD relaxed them, and then, with every mass set to 25 u, melted the middle of the stack at 5000 K, held it at 3200 K for 4.5 ps, cooled it to 1400 K in 9 ps and then to 100 K, and relaxed it. r²SCAN at 500 eV (PAW, Γ point, dipole correction) then relaxed it for up to 12 steps, towards 0.12 eV/Å. Atoms tagged 0 stayed where the potentials put them, and those tagged 2 moved as one body. The undoped stacks' and crystalline oxides' values were calculated beforehand in the DFT code, with the same PAW files. A threshold shift is the vacuum step of a blank, which is the same stack with a layer of HfO₂, less this stack's.", "check_against_measurements": "This method missed its check: for six elements, differences between mean shifts were 0.32 V off, where 0.25 was allowed and predicting no change gives 0.44. That supports a large change's direction, and not its size. The other quantities are unchecked. No measured shift was compared for Nb. Measured with Y alone, in other stacks: −0.14 V for 0.1 nm of its oxide, and −0.22 V for 0.7 nm (Zheng et al., IEEE Transactions on Electron Devices, 2022).", "limits": "There is no silicon channel, gate metal or fixed charge, and the layer was put at the interface by hand. The potentials have no explicit long-range electrostatics. PET-MAD's energies favour large dipoles more than r²SCAN's do, so it probably exaggerates differences between layers. The slab's free faces can set its gap. The melt's height is fixed by an assumed volume for each oxide, which the added thickness mostly repeats.", "note": "This is one small glass. Its step scatters from glass to glass by 0.6 to 1.2 V, depending on the layer, so only the mean of many is a prediction. A state's shares are as the DFT code divides it among the atoms, and another division would give other shares.", "zero_of_the_shifts": "The blank only adds HfO₂ to HfO₂, which should shift nothing, yet its vacuum step lies 0.26 ± 0.05 V from that of the stack with no layer, for an unknown cause. So the zero of these shifts is unsure by about that much, and those from the blank were mostly more negative than the measured ones.", "threshold_shift_of_all_cells_V": {"mean": -0.374, "standard_error": 0.071, "cells": 128, "mean_from_the_stack_with_no_layer": -0.109}, "r2SCAN": {"vacuum_step_hafnia_less_silica_eV": -2.005, "slab_gap_eV": 2.573, "highest_filled_state_shares": {"O": 0.95, "Si": 0.02, "Hf": 0.02, "Y": 0.01, "Nb": 0.0}, "lowest_empty_state_shares": {"O": 0.33, "Si": 0.0, "Hf": 0.07, "Y": 0.0, "Nb": 0.6}, "threshold_shift_V": 0.183, "largest_force_left_eV_per_angstrom": 0.202, "dopants": {"Nb": {"effective_coordination_number": 5.3, "oxygen_bond_angstrom": 1.969, "share_of_its_oxygens_on_Si": 0.0, "share_of_its_oxygens_on_Hf": 1.0}, "Y": {"effective_coordination_number": 5.31, "oxygen_bond_angstrom": 2.249, "share_of_its_oxygens_on_Si": 0.42, "share_of_its_oxygens_on_Hf": 0.77}}, "Si_O_Si_bridges": 41, "oxygens_on_one_Si": 14, "O_O_bonds": 0}, "structure_from_the_learned_potentials": {"cell_angstrom": [10.5, 10.5, 29.0], "elements": "O O Si O O O O O O Si Si Si Si O O Si O Si O O O Si Si O O Si O O Si O O O O Si O Si Si O O Si O O O O O O O O Si O O O Si O O O O Si Si Si Si O Si Si O O O O O Si O O Hf O O Hf O Hf Hf O O O Hf Hf O O Hf O Hf O Hf O O O Hf O Hf O O O O O Hf O O O O O O O O O O O O O O O O Hf O O Hf Hf O O O Hf O O Hf Hf O O O Hf O O Hf Hf O Hf Hf Hf O Y O O O O Y O O O Y Nb O O O Y Y O Y O Nb O", "tags": "1100100101001000111011101110101010011110011010010110010101100001001110102121212121212111222222121111122122221112111121111112112222112222122121221111111111111111111111", "positions_angstrom": [[2.053, 6.438, 10.502], [4.529, 8.49, 9.77], [0.344, 5.976, 6.038], [9.718, 9.804, 5.226], [6.213, 9.268, 15.658], [4.152, 6.838, 7.724], [7.251, 0.693, 5.11], [9.608, 3.892, 10.706], [0.529, 8.757, 7.345], [7.592, 1.379, 10.328], [0.458, 9.596, 8.717], [3.5, 6.407, 6.298], [3.263, 5.435, 10.916], [6.832, 5.11, 6.588], [0.654, 3.058, 7.769], [5.507, 4.121, 6.456], [7.019, 0.089, 9.54], [9.334, 8.784, 11.189], [7.958, 5.35, 9.07], [6.113, 8.684, 7.73], [2.986, 2.095, 8.462], [4.073, 3.157, 9.087], [8.072, 4.19, 10.229], [4.323, 5.068, 5.841], [0.184, 7.923, 11.576], [1.621, 7.938, 10.881], [4.889, 4.314, 14.124], [5.189, 3.599, 7.964], [1.384, 2.003, 8.728], [5.562, 2.706, 5.584], [7.269, 4.548, 11.603], [8.28, 10.356, 7.314], [9.149, 1.353, 10.72], [6.818, 10.139, 7.997], [4.544, 0.043, 5.194], [4.954, 1.413, 11.599], [3.485, 4.988, 13.866], [5.237, 8.56, 12.497], [9.664, 9.373, 9.67], [5.759, 1.071, 5.748], [3.595, 9.379, 7.345], [4.673, 6.109, 11.172], [4.685, 2.518, 10.453], [9.48, 6.137, 6.967], [3.252, 4.424, 9.641], [8.721, 3.647, 7.318], [3.735, 7.748, 5.336], [1.668, 8.956, 9.601], [0.486, 8.895, 5.711], [1.13, 2.274, 10.301], [8.065, 7.851, 11.061], [1.92, 6.02, 6.515], [4.563, 8.34, 8.149], [4.675, 1.769, 13.161], [1.916, 9.595, 5.266], [7.419, 2.821, 9.61], [0.292, 7.362, 5.141], [4.207, 8.985, 11.293], [7.684, 9.268, 16.4], [8.717, 0.44, 5.842], [3.476, 9.358, 5.716], [0.119, 4.393, 5.559], [10.071, 3.192, 6.553], [10.267, 2.464, 11.165], [9.642, 1.796, 5.841], [0.574, 0.648, 8.341], [2.771, 8.525, 11.863], [4.217, 0.087, 11.149], [7.918, 7.738, 17.016], [8.234, 5.179, 7.455], [6.61, 1.42, 11.652], [5.866, 0.78, 7.344], [6.68, 5.934, 22.363], [3.095, 3.243, 19.86], [4.931, 7.048, 22.072], [6.819, 6.789, 18.56], [6.679, 4.561, 23.835], [6.603, 1.691, 18.068], [1.433, 3.271, 23.463], [8.403, 2.721, 18.119], [3.182, 4.562, 23.834], [6.646, 0.263, 20.124], [8.432, 8.521, 23.459], [3.099, 1.842, 18.151], [1.434, 9.776, 21.876], [1.403, 3.104, 18.032], [8.539, 9.776, 19.681], [10.292, 5.841, 20.141], [3.18, 5.934, 22.36], [3.181, 9.811, 23.835], [10.181, 0.688, 22.359], [10.181, 4.564, 23.836], [3.181, 2.121, 23.89], [6.681, 7.371, 23.888], [1.315, 9.911, 19.712], [1.433, 4.525, 21.879], [4.979, 7.961, 14.451], [8.302, 5.31, 18.29], [6.712, 5.589, 20.261], [6.744, 3.084, 19.945], [8.846, 9.825, 15.45], [8.429, 4.526, 21.88], [8.432, 3.27, 23.462], [4.774, 0.387, 18.037], [10.181, 2.123, 23.887], [3.18, 7.37, 23.885], [4.931, 1.799, 22.072], [10.181, 7.374, 23.887], [5.281, 8.097, 18.903], [5.007, 5.655, 18.308], [2.272, 4.426, 14.878], [8.43, 9.775, 21.875], [1.786, 0.205, 17.965], [10.371, 2.285, 15.559], [4.914, 2.896, 18.199], [3.156, 0.562, 20.183], [8.431, 7.05, 22.071], [3.255, 5.737, 20.247], [7.955, 7.932, 19.657], [9.441, 0.552, 13.938], [10.337, 8.831, 18.921], [10.087, 3.377, 19.865], [1.865, 6.087, 16.101], [6.681, 0.685, 22.362], [3.068, 1.645, 16.091], [1.841, 5.908, 18.216], [10.18, 9.814, 23.828], [1.432, 8.521, 23.459], [4.931, 9.772, 21.878], [1.433, 1.802, 22.072], [10.116, 3.27, 17.142], [1.396, 4.435, 19.742], [4.932, 4.523, 21.877], [6.682, 2.121, 23.888], [6.682, 9.812, 23.834], [4.932, 8.518, 23.461], [0.948, 0.219, 14.374], [8.431, 1.802, 22.071], [3.181, 0.685, 22.363], [4.922, 4.185, 19.773], [1.431, 7.051, 22.07], [4.785, 9.866, 19.731], [10.18, 5.936, 22.363], [4.932, 3.27, 23.461], [8.043, 1.898, 13.93], [6.587, 6.686, 11.937], [6.449, 1.848, 16.195], [2.924, 8.519, 19.628], [2.859, 4.71, 12.369], [3.399, 6.558, 14.425], [1.794, 9.639, 15.95], [9.157, 9.86, 12.399], [0.128, 2.225, 12.71], [3.347, 7.387, 16.895], [9.965, 6.882, 18.03], [3.553, 6.977, 18.69], [7.701, 10.239, 17.802], [3.664, 9.485, 14.943], [6.411, 6.738, 14.077], [1.658, 2.292, 14.345], [4.906, 0.75, 15.253], [0.029, 5.125, 16.596], [6.6, 3.236, 13.339], [0.745, 7.665, 16.157], [8.369, 4.115, 19.794], [10.149, 0.466, 20.267]]}, "structure_after_r2SCAN": {"cell_angstrom": [10.5, 10.5, 29.0], "elements": "O O Si O O O O O O Si Si Si Si O O Si O Si O O O Si Si O O Si O O Si O O O O Si O Si Si O O Si O O O O O O O O Si O O O Si O O O O Si Si Si Si O Si Si O O O O O Si O O Hf O O Hf O Hf Hf O O O Hf Hf O O Hf O Hf O Hf O O O Hf O Hf O O O O O Hf O O O O O O O O O O O O O O O O Hf O O Hf Hf O O O Hf O O Hf Hf O O O Hf O O Hf Hf O Hf Hf Hf O Y O O O O Y O O O Y Nb O O O Y Y O Y O Nb O", "tags": "1100100101001000111011101110101010011110011010010110010101100001001110102121212121212111222222121111122122221112111121111112112222112222122121221111111111111111111111", "positions_angstrom": [[2.069, 6.504, 10.312], [4.526, 8.554, 9.748], [0.344, 5.976, 6.038], [9.718, 9.804, 5.226], [6.545, 9.567, 15.241], [4.152, 6.838, 7.724], [7.251, 0.693, 5.11], [9.699, 4.023, 10.417], [0.529, 8.757, 7.345], [7.632, 1.42, 10.348], [0.458, 9.596, 8.717], [3.5, 6.407, 6.298], [3.256, 5.45, 10.622], [6.832, 5.11, 6.588], [0.654, 3.058, 7.769], [5.507, 4.121, 6.456], [7.065, 0.133, 9.542], [9.31, 8.671, 11.125], [7.889, 5.391, 9.037], [6.113, 8.684, 7.73], [3.019, 2.012, 8.345], [4.036, 3.127, 8.983], [8.095, 4.244, 10.177], [4.323, 5.068, 5.841], [0.202, 7.876, 11.525], [1.637, 7.967, 10.825], [5.17, 4.72, 13.423], [5.189, 3.599, 7.964], [1.425, 1.979, 8.647], [5.562, 2.706, 5.584], [7.424, 4.543, 11.618], [8.28, 10.356, 7.314], [9.195, 1.485, 10.815], [6.818, 10.139, 7.997], [4.544, 0.043, 5.194], [4.951, 1.499, 11.538], [3.657, 5.142, 13.374], [5.263, 8.543, 12.427], [9.636, 9.293, 9.614], [5.759, 1.071, 5.748], [3.595, 9.379, 7.345], [4.673, 6.085, 10.933], [4.644, 2.555, 10.375], [9.48, 6.137, 6.967], [3.158, 4.41, 9.388], [8.721, 3.647, 7.318], [3.735, 7.748, 5.336], [1.685, 9.049, 9.61], [0.486, 8.895, 5.711], [1.219, 2.299, 10.214], [8.069, 7.687, 11.107], [1.92, 6.02, 6.515], [4.563, 8.34, 8.149], [4.562, 1.945, 13.06], [1.916, 9.595, 5.266], [7.446, 2.843, 9.608], [0.292, 7.362, 5.141], [4.22, 9.016, 11.27], [8.046, 9.577, 15.907], [8.717, 0.44, 5.842], [3.476, 9.358, 5.716], [0.119, 4.393, 5.559], [10.071, 3.192, 6.553], [10.35, 2.666, 10.997], [9.642, 1.796, 5.841], [0.574, 0.648, 8.341], [2.783, 8.534, 11.812], [4.24, 0.13, 11.191], [8.302, 8.083, 16.582], [8.234, 5.179, 7.455], [6.605, 1.479, 11.664], [5.866, 0.78, 7.344], [6.985, 6.262, 21.79], [3.383, 3.572, 19.367], [5.236, 7.375, 21.5], [7.111, 7.116, 18.034], [6.984, 4.889, 23.263], [6.918, 2.079, 17.466], [1.738, 3.598, 22.891], [8.723, 3.064, 17.455], [3.487, 4.889, 23.261], [6.918, 0.631, 19.554], [8.737, 8.848, 22.886], [3.336, 2.138, 17.687], [1.739, 10.103, 21.304], [1.7, 3.434, 17.532], [8.798, 10.107, 19.127], [10.549, 6.112, 19.574], [3.485, 6.262, 21.788], [3.486, 10.139, 23.262], [10.486, 1.015, 21.786], [10.486, 4.891, 23.263], [3.486, 2.448, 23.317], [6.986, 7.698, 23.315], [1.568, 10.142, 19.164], [1.738, 4.853, 21.307], [5.006, 8.065, 14.424], [8.599, 5.663, 17.737], [7.021, 5.904, 19.716], [7.099, 3.407, 19.336], [9.342, 10.058, 15.073], [8.734, 4.853, 21.308], [8.737, 3.598, 22.89], [5.089, 0.681, 17.443], [10.486, 2.45, 23.315], [3.485, 7.698, 23.313], [5.236, 2.126, 21.5], [10.486, 7.701, 23.314], [5.504, 8.403, 18.197], [5.351, 5.919, 17.809], [2.674, 4.496, 14.547], [8.735, 10.103, 21.302], [1.955, 0.558, 17.503], [10.932, 2.156, 15.2], [5.182, 3.162, 17.711], [3.479, 0.832, 19.61], [8.736, 7.377, 21.499], [3.564, 6.069, 19.673], [8.001, 8.357, 19.228], [9.767, 0.762, 13.437], [10.55, 9.076, 18.418], [10.383, 3.648, 19.326], [2.117, 6.29, 15.499], [6.986, 1.012, 21.79], [3.264, 1.907, 15.68], [2.102, 6.215, 17.653], [10.486, 10.141, 23.256], [1.737, 8.848, 22.887], [5.236, 10.1, 21.306], [1.738, 2.13, 21.5], [10.486, 3.425, 16.503], [1.686, 4.738, 19.179], [5.237, 4.851, 21.305], [6.987, 2.448, 23.316], [6.987, 10.139, 23.262], [5.237, 8.846, 22.889], [1.311, 0.387, 13.573], [8.736, 2.129, 21.499], [3.486, 1.012, 21.791], [5.249, 4.469, 19.235], [1.736, 7.378, 21.498], [5.105, 10.156, 19.128], [10.485, 6.263, 21.791], [5.237, 3.597, 22.888], [8.436, 2.111, 13.718], [6.518, 6.574, 12.006], [6.562, 2.305, 15.588], [3.182, 8.794, 18.93], [2.852, 4.626, 12.035], [3.42, 6.716, 13.811], [1.662, 10.069, 15.467], [9.134, 9.851, 12.218], [0.272, 2.602, 12.53], [3.849, 7.3, 16.206], [10.285, 7.147, 17.392], [3.849, 7.206, 18.086], [8.0, 10.639, 17.242], [3.706, 9.634, 14.874], [6.476, 6.899, 14.192], [2.156, 2.428, 13.679], [5.02, 0.803, 15.074], [0.322, 5.305, 15.954], [6.758, 3.22, 13.397], [1.07, 7.935, 15.712], [8.719, 4.462, 19.214], [10.44, 0.764, 19.709]]}, "run_times": ["melt and quench of 2 cells with the learned potential PET-MAD, 64 runs (166 atoms): 2,129 to 5,341 s each on 4 vCPUs (AMD EPYC, Intel Xeon).", "r²SCAN relaxation, 128 runs (166 atoms): 112 to 781 s each on 16 vCPUs (AMD EPYC, Intel Xeon).", "HSE06 single point, 4 runs (166 atoms): 390 to 720 s each on 16 vCPUs (AMD EPYC, Intel Xeon)."]}